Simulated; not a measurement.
{"formula": "CsNaCoBr4", "space_group": "P2_1/m", "property": "relaxed structure and formation energy", "method": {"name": "r²SCAN+U+rVV10 (U = 2.3 eV on Co)", "program": "dft", "known_error": "On oxides and halides with a U in our tests, it missed measured formation enthalpies by 0.03 eV per atom and volumes by 2% on average. Its competing phases and elements may have used any of our builds. Put on one zero, their energies agreed within 0.13 meV per atom in nine of ten, but about one magnetic run in fifty ended in another state."}, "notes": ["A learned potential took the relaxation's first steps, and DFT finished it. No distortion of lower symmetry was looked for, except any that an order of spins or orbitals brings, so the crystal may be unstable against one.", "The hull is built from a list of measured and predicted phases of these elements, in the same method. Most of those were relaxed by a learned potential and then loosely by DFT, which in a few left the potential's cell as it was.", "The energies of the metals with a U, and of O₂, F₂ and Cl₂, each have a shift that is fitted to measured formation enthalpies.", "A label such as Br1 counts that element's sites, in the structure's order.", "The formation energy is relative to bcc Cs, bcc Na, Co's fitted energy and solid Br₂.", "Our list of phases has no other structure of this formula, so none was compared.", "Its gap is called direct or indirect in the zone of the magnetic cell, which is twice as large as the crystal's primitive cell and folds its bands.", "In our tests on five chlorides and bromides, the gap in r²SCAN with a U was up to 1.5 eV too narrow.", "r²SCAN+U+rVV10 can choose the wrong magnetic order, or give one to a crystal that really has none."], "caution": "Some of these results are doubtful; see the notes after them.", "structure": {"cell": {"a": 6.792, "b": 7.395, "c": 9.618, "beta": 109.51}, "sites": [["Cs", "2e", 0.2498, 0.25, 0.4368], ["Na", "2e", 0.2835, 0.25, 0.9511], ["Co", "2e", 0.7063, 0.25, 0.8232], ["Br", "2e", 0.8801, 0.25, 0.6409], ["Br", "2e", 0.9483, 0.25, 0.0687], ["Br", "4f", 0.4713, -0.0047, 0.7854]], "relaxed_in": "r²SCAN+U+rVV10 (U = 2.3 eV on Co)", "before_relaxation": {"source": "a calculated one from the Alexandria database", "space_group": "P2_1/m", "cell": {"a": 7.073, "b": 7.662, "c": 9.717, "beta": 108.44}, "sites": [["Cs", "2e", 0.2434, 0.25, 0.4338], ["Na", "2e", 0.2845, 0.25, 0.951], ["Co", "2e", 0.7128, 0.25, 0.8235], ["Br", "2e", 0.8868, 0.25, 0.647], ["Br", "2e", 0.9446, 0.25, 0.0616], ["Br", "4f", 0.4897, 0.0042, 0.7879]]}}, "values": {"formation_energy_eV_per_atom": -1.39, "energy_above_hull_meV_per_atom": 36, "band_gap_eV": 3.23, "gap_is_direct": true, "least_direct_gap_eV": 3.23, "density_g_per_cm3": 3.9, "volume_Å3_per_atom": 32.52, "magnetic_order": "antiferromagnetic", "kind_of_order_is_decided_in_this_method": true, "net_moment_μB_per_formula_unit": 0.0, "dimensions_of_bonding": 3, "is_polar": false, "nearest_neighbours_Å": {"Co–Br": 2.38, "Na–Br": 2.86, "Cs–Br": 3.45}, "neighbours": {"Cs": "9 Br at 3.45 to 4.07 Å and 1 Co at 3.97 Å", "Na": "6 Br at 2.86 to 3.31 Å [NaBr₆ trigonal prism]", "Co": "4 Br (1 at 2.38 and 3 at 2.42 Å) [CoBr₄ tetrahedron, angles 102 to 112°]", "Br1": "1 Co at 2.42 Å, 1 Na at 3.31 Å and 4 Cs (1 at 3.67, 2 at 3.82 and 1 at 4.07 Å)", "Br2": "1 Co at 2.38 Å, 1 Na at 2.86 Å and 1 Cs at 3.45 Å", "Br3": "1 Co at 2.42 Å, 2 Na at 3.01 and 3.11 Å and 2 Cs at 3.70 and 3.76 Å"}, "shortest_distances_of_other_pairs_Å": {"Na–Co": 3.48}, "lowest_mixture_of_other_formulas": [{"formula": "CsCoBr3", "space_group": "P6_3/mmc", "share_of_atoms": 0.714, "formation_energy_eV_per_atom": -1.277, "structure_is_by_analogy": true}, {"formula": "NaBr", "space_group": "Fm-3m", "share_of_atoms": 0.286, "formation_energy_eV_per_atom": -1.8, "structure_is_from": "the Materials Project"}], "energy_above_that_mixture_meV_per_atom": 36}, "notes_on_the_results": {"notes": ["Through its 6 Br, Na shares edges with 2 Na and 2 Co, and corners with 2 Co. Through its 4 Br, Co shares edges with 2 Na, and corners with 2 Na. That count leaves out Cs.", "Occupations of the d shells' natural orbitals, out of 1 for each spin, with U = 2.3 eV on Co: Co, majority 1.00 × 5 and minority 0.99 × 2, 0.13, 0.12, 0.11.", "The electrons with a U may settle in several states, and this is the lowest that a search found in this cell."]}, "run_times": {"relaxation_and_ground_state": ["The learned potential PET-OMat, first guess at the structure, which DFT may not use (14 atoms): 12 s on 4 vCPUs (Intel Xeon).", "r²SCAN+U+rVV10 single point, 8 runs (14 atoms, 24 k-points): from 14 s (light settings) to 28 s (spin-polarised, light settings) on 4 vCPUs (Intel Xeon), summing to 2.6 min.", "r²SCAN+U+rVV10 single point, 14 runs (spin-polarised): from 7 s (28 atoms, 9 k-points, light settings) to 62 s (28 atoms, 48 k-points) on 16 vCPUs, summing to 4.8 min.", "r²SCAN+U+rVV10 search for the lowest filling of the orbitals (14 atoms, 6 k-points, spin-polarised, light settings): 1.8 min on 4 vCPUs (Intel Xeon).", "r²SCAN+U+rVV10 search for the lowest filling of the orbitals (28 atoms, 5 k-points, spin-polarised, light settings): 15 s on 16 vCPUs (AMD EPYC).", "r²SCAN+U+rVV10 relaxation (14 atoms, 24 k-points, spin-polarised, 6 steps): 23 s on 16 vCPUs (Intel Xeon).", "r²SCAN+U+rVV10 single point with band energies, 2 runs (28 atoms, 48 k-points, spin-polarised): 80 s (bands at 7 k-points) and 3.2 min (bands at 76 k-points) on 16 vCPUs (Intel Xeon).", "Together these used 3.0 vCPU-hours."]}}